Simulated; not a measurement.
{"formula": "SrHg2Cl6", "space_group": "C2/m", "property": "one free layer's structure and bands, and the energy to peel it off the crystal", "method": {"name": "r²SCAN+rVV10, with HSE06 for the gap that is marked so", "program": "dft", "known_error": "In our tests its exfoliation energies lay within the wide scatter of measurements for three crystals and 35% under the one measurement for a fourth, the gaps of 11 monolayers were on average a fifth narrower than tunnelling spectra give on a substrate (which itself narrows them), and the ionisation energies of three dichalcogenides were within 0.15 eV of the usual values on a substrate, so that with the narrow gaps their affinities came out 0.4 to 0.6 eV too large, while wide-gap BN's ionisation energy was 1.5 eV too small. Those tests were all without HSE06."}, "notes": ["The layer's other figures leave out spin–orbit coupling.", "The layer was relaxed with about 14 Å of vacuum between its images, keeping its symmetry, and wasn't tested for distortions or unstable vibrations. Its cell is converged to about 0.3% by its stress, with any steps made between relaxations in fixed cells.", "The space group and the ground state are the bulk crystal's, as are the sizes of the errors in the later notes, though their warnings about the method hold for the layer too.", "The remaining notes are on the crystal's structure and ground state.", "The gap of a halide in r²SCAN+rVV10 is typically 25 to 35% too narrow, by our tests."], "caution": "Some of these results are doubtful; see the notes after them.", "structure": {"free_layer": {"layer_group_in_its_standard_setting": "c2/m11", "cell": {"a": 4.293, "b": 7.259, "gamma": 107.2}, "columns": ["element", "x", "y", "height_Å"], "atoms": [["Sr", 0.0, 0.0, 0.0], ["Hg", 0.2512, 0.5025, -2.277], ["Hg", 0.7488, 0.4975, 2.277], ["Cl", 0.8408, 0.6816, -2.963], ["Cl", 0.081, 0.1621, -2.707], ["Cl", 0.3581, 0.7162, -0.078], ["Cl", 0.6419, 0.2838, 0.078], ["Cl", 0.919, 0.8379, 2.707], ["Cl", 0.1592, 0.3184, 2.963]], "relaxed_in": "r²SCAN+rVV10"}, "bulk_crystal": {"cell": {"a": 13.915, "b": 4.316, "c": 8.741, "beta": 98.1}, "sites": [["Sr", "2a", 0, 0, 0], ["Hg", "4i", 0.2297, 0, 0.7267], ["Cl", "4i", 0.0561, 0, 0.6928], ["Cl", "4i", 0.1853, 0, 0.3482], ["Cl", "4i", 0.3573, 0, 0.9823]], "relaxed_in": "r²SCAN+rVV10", "starting_structure": "a calculated one from the Alexandria database"}}, "values": {"exfoliation_energy_meV_per_Å2": 13.9, "exfoliation_energy_meV_per_atom": 46, "exfoliation_energy_from_a_better_stacking_meV_per_Å2": 17.3, "layer_band_gap_eV": 2.67, "layer_gap_is_direct": true, "layer_valence_top_at": "Γ", "layer_conduction_bottom_at": "Γ", "layer_band_gap_hse06_eV": 3.52, "layer_band_gap_with_spin_orbit_eV": 2.64, "layer_ionisation_energy_eV": 7.66, "layer_electron_affinity_eV": 5.0, "layer_magnetic_order": "none", "layer_thickness_between_outermost_nuclei_Å": 5.93, "layer_strain_when_freed_percent": {"least": -0.5, "greatest": -0.3}, "layer_spacing_in_the_crystal_Å": 8.65, "shortest_contact_between_layers_Å": 3.28}, "ground_state": {"method": "r²SCAN+rVV10", "program": "dft", "energy_above_hull_meV_per_atom": 89, "magnetic_order": "none"}, "notes_on_the_results": {"notes": ["By an estimate from runs of rigid layers, the crystal would gain 3.4 meV/Å² by sliding its layers to another stacking.", "Where the edges lie is less sure than the gap, since other valleys may come close.", "In HSE06, by the DFT code, at the same positions and without spin–orbit coupling, the layer's gap is 3.52 eV, direct or nearly so. The crystal's gap in HSE06 is 3.44 eV.", "In the DFT code's r²SCAN+rVV10, the layer's gap is 2.64 eV with spin–orbit coupling and 2.67 eV without.", "The shortest contact between the crystal's layers is Hg–Cl, which may be partly a chemical bond, unlike those in the van der Waals crystals of our tests.", "The remaining notes are on the crystal's structure and ground state.", "The crystal's relaxation moved far from the starting structure."]}, "run_times": {"this_property": ["r²SCAN+rVV10 single point, 6 runs (9 atoms): from 9 s (15 k-points, cell with vacuum) to 21 s (144 k-points) on 4 vCPUs (Intel Xeon), summing to 1.8 min.", "r²SCAN+rVV10 single point, 5 runs (9 atoms, 144 k-points): 6 to 27 s each on 16 vCPUs, summing to 79 s.", "r²SCAN+rVV10 relaxation in a fixed cell, 4 runs (9 atoms, 36 k-points, cell with vacuum): from 7 s (7 steps) to 15 s (6 steps) on 16 vCPUs, summing to 40 s.", "r²SCAN+rVV10 single point with band energies, 2 runs (9 atoms, bands at 43 k-points, cell with vacuum): 9 s (36 k-points) and 19 s (24 k-points) on 16 vCPUs (Intel Xeon).", "r²SCAN+rVV10 single point with band energies, 2 runs (9 atoms, bands at 10 k-points, cell with vacuum): 15 s (24 k-points) and 16 s (36 k-points) on 4 vCPUs (Intel Xeon).", "HSE06 single point with band energies (9 atoms, 20 k-points, bands at 1 k-point): 48 s on 32 vCPUs (Intel Xeon).", "HSE06 single point (9 atoms, 48 k-points): 17 s on 16 vCPUs (Intel Xeon).", "r²SCAN+rVV10+SOC single point with band energies (9 atoms, 15 k-points, bands at 10 k-points, cell with vacuum): 7 s on 16 vCPUs (AMD EPYC).", "Together these used 80 vCPU-minutes."]}}